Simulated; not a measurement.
{"formula": "Mn3O4", "space_group": "I4_1/amd", "property": "a calculation that gave no result", "of": "the electronic and static permittivities, Born charges and optical vibrations at Γ", "method": {"name": "the dielectric response, starting from the crystal as relaxed in BLYP", "program": "our DFT code", "in_general": "Perturbation theory gives the electronic permittivity and Born charges, without dispersion corrections. Where it can't take the ground state's functional, the crystal is relaxed in another. Harmonic vibrations give the ions' part. Against measurements, r²SCAN's electronic permittivity was typically 5% off (HSE06's 2%), at worst 31% high or 66% low, and the top frequency 3%. Across 120 crystals, r²SCAN's static permittivity was typically 4% off below 20, and 21% above. Our DFT code gives the electrons' response and force constants. A repeat uses VASP. Our own scripts take slopes where VASP gives only forces or Berry phases, impose symmetry and sum rules, find the modes, and apply Gonze and Lee's formulas."}, "notes": ["Its times may leave out other runs that it had begun."], "structure": {"origin_choice": 2, "cell": {"a": 5.796, "c": 9.785}, "sites": [["Mn", "4a", 0, 0.75, 0.125], ["Mn", "8d", 0, 0, 0.5], ["O", "16h", 0, 0.0268, 0.2525]], "relaxed_in": "BLYP", "starting_structure": "a measured one from the Crystallography Open Database"}, "notes_on_the_results": {"notes": ["It was stopped before it finished."]}, "run_times": {"this_calculation": ["Our DFT code, BLYP DFPT Γ-point phonons, permittivity and Born charges with their ground state, unfinished (28 atoms, 90 k-points, spin-polarised): 5.0 h on 16 vCPUs (Intel Xeon)."]}}